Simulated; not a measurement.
{"formula": "V5Rh6Ge", "space_group": "Immm", "property": "electric field gradients and quadrupole couplings", "method": {"name": "r²SCAN", "program": "dft", "known_error": "In our tests on 74 crystals, none a known magnet or with a U, 83 quadrupole couplings lay typically 10% from the measured ones, but small ones can be far off, and in four salts with nearly degenerate d orbitals Fe's Mössbauer splittings were mostly 1.6 to 3 times too large."}, "notes": ["The gradients are for atoms at rest. Vzz is the tensor's principal value of largest size. A coupling is the size of eQVzz/h, for the isotope's tabulated quadrupole moment Q (Stone, IAEA, INDC(NDS)-0833, 2021). A site's number counts its element's sites in the structure's order.", "The gradients are those of the magnetic state, whose order, uneven filling of the orbitals or slight distortion can give a site a gradient or an asymmetry that the structure's symmetry forbids. Where it makes a site's atoms differ, the largest is given. An NQR line leaves out the hyperfine field of that order, which would split it.", "The remaining notes are on the crystal's structure and ground state.", "r²SCAN can give a metal moments that are too large, or that the real one lacks, and can choose the wrong order."], "caution": "Some of these results are doubtful; see the notes after them.", "structure": {"cell": {"a": 3.998, "b": 6.982, "c": 11.694}, "sites": [["V", "2a", 0, 0, 0], ["V", "4i", 0, 0, 0.308], ["V", "4j", 0.5, 0, 0.1449], ["Rh", "4h", 0, 0.2184, 0.5], ["Rh", "8l", 0, 0.2708, 0.1693], ["Ge", "2d", 0.5, 0, 0.5]], "relaxed_in": "r²SCAN", "starting_structure": "a calculated one from the Alexandria database"}, "values": {"sites": {"V1": {"Vzz_1e21_V_per_m2": 0.73, "asymmetry": 0.49, "Vzz_axis": "along c", "isotope": "51V", "quadrupole_coupling_size_MHz": 0.913, "highest_NQR_line_MHz": 0.191}, "V2": {"Vzz_1e21_V_per_m2": 1.35, "asymmetry": 0.13, "Vzz_axis": "along c", "isotope": "51V", "quadrupole_coupling_size_MHz": 1.7, "highest_NQR_line_MHz": 0.364}, "V3": {"Vzz_1e21_V_per_m2": 0.58, "asymmetry": 0.63, "Vzz_axis": "along b", "isotope": "51V", "quadrupole_coupling_size_MHz": 0.728, "highest_NQR_line_MHz": 0.15}, "Rh1": {"Vzz_1e21_V_per_m2": 2.03, "asymmetry": 0.02}, "Rh2": {"Vzz_1e21_V_per_m2": 4.62, "asymmetry": 0.06}, "Ge": {"Vzz_1e21_V_per_m2": -1.74, "asymmetry": 0.8, "isotope": "73Ge", "quadrupole_coupling_size_MHz": 8.23, "highest_NQR_line_MHz": 1.3}}}, "ground_state": {"method": "r²SCAN", "program": "dft", "energy_above_hull_meV_per_atom": 0, "magnetic_order": "antiferromagnetic"}, "notes_on_the_results": {"notes": ["By Löwdin's projections, V1's d orbitals hold 3.87 electrons, and dxy + dx²−y² − (dxz + dyz)/2 − dz² is 0.00, with z along the axis of Vzz; V2's d orbitals hold 3.80 electrons, and dxy + dx²−y² − (dxz + dyz)/2 − dz² is +0.01, with z along the axis of Vzz; V3's d orbitals hold 3.80 electrons, and dxy + dx²−y² − (dxz + dyz)/2 − dz² is +0.14, with z along the axis of Vzz. These counts move charge from anions to cations, so they compare only between sites with like neighbours, and to about 0.03 electron. A positive imbalance makes Vzz more positive, but uneven p orbitals, which aren't counted, often outweigh it.", "At Rh1, Rh2 and Ge, a coarser mesh of k-points may change the gradient by up to a quarter, or by 0.04 × 10²¹ V/m² where it is small."]}, "run_times": {"this_property": ["r²SCAN single point with electric field gradients, 2 runs (24 atoms, spin-polarised): 73 s (270 k-points) and 2.2 min (576 k-points) on 16 vCPUs (AMD EPYC).", "r²SCAN single point (24 atoms, 270 k-points, spin-polarised): 1.7 min on 16 vCPUs (AMD EPYC).", "Together these used 82 vCPU-minutes."]}}